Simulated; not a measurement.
{"fragment": "Cu", "formula": "Cu", "covered_by": "Al*, 16 in the cell, or 10.9 a nm²", "face": "θ-CuAl₂(001)", "about": "Part of a network of reactions for the thermal atomic layer deposition of CuAl2 on itself. The slab was cut from the crystal at rev-vdW-DF2's lattice (a = 6.044, c = 4.870 Å), and is 7.1 Å thick, with its lowest 55% of atoms held and Al outermost. In rev-vdW-DF2 it had the lowest surface energy of 29 endings of 9 low-index faces that aren't polar, each in its smallest cell, at chemical potentials midway between those of the film's equilibria with its two neighbouring solids. In rev-vdW-DF2's tests of this slab with Cl, CO and an adatom, a finer k-mesh than the energies' moved an energy of adsorption by up to 0.07 eV (5.8%), a wider cell (where the site was the same) by 0.02 eV (1.8%), and more held layers by 0.10 eV (8.0%), where the percentages are of those energies' mean size. The film is taken to be this form of the crystal, though it may grow in another, or be amorphous.", "method": "Plane-wave PAW DFT in our DFT code. rev-vdW-DF2 made the structures and vibrations, from starts that learned potentials proposed, and r²SCAN+rVV10, optB88-vdW and RPBE are single points on those structures. optB88-vdW is close kin to rev-vdW-DF2, so their agreement shows little. RPBE has no dispersion, so it binds large fragments too weakly, to the slab and to each other. A star marks what is adsorbed. Energies are electronic, with no zero-point energy unless they say so. PET-MAD ran with D3 dispersion. The slab is Al64Cu24, with its lowest 48 atoms held, in a cell of 1.46 nm² by 22.5 Å, with a dipole correction. Its k-mesh is 3×3 for structures and 3×3 for energies, which are extrapolated from a Gaussian smearing of 0.2 eV. Each energy had a search for lower electronic states. rev-vdW-DF2's also tested for a magnet, and the other methods have spin only where it found one. In a bond or a structure the slab's atoms are marked (s) and the layer's (l), and z is from the slab's highest atom under the layer alone. Atoms count as bonded within 1.22 times the sum of their covalent radii plus 0.1 Å, and hollows of different stacking aren't told apart. Wavenumbers are with the slab held still, so by the reduced mass the stretch of a bond to one of its atoms is too low, by up to about half where that atom is much the lighter. The layer is held still too, so the stretch of a heavy atom's bond to one of its light atoms can be several times too low. The layer serves as the surface. Its atoms stay near their places in the lowest arrangement found in which all touch the slab, and none of the slab's moves by over about 1.8 Å. Each energy is taken against that layer alone. Whatever the equation names is added to the whole layer. Whether such a layer would form, or last at a process's temperature, isn't tested here.", "the_layer_alone_in_rev-vdW-DF2": {"copies_by_their_bonds": {"Al to 4 Al and 1 Cu": 8, "Al to 2 Al": 4, "Al to 1 Al": 2, "Al to 3 Al": 2}, "contacts_of_bonding_length_between_copies": {"Al–Al": 25}}, "known_errors": ["Against 9 binding energies of H, O and small molecules on Ru, Rh and Ir, derived from measurements, the mean absolute error was 0.33 eV (29% of the mean size) in rev-vdW-DF2, 0.49 (43%) in r²SCAN+rVV10, 0.33 (29%) in optB88-vdW and 0.29 (25%) in RPBE. In rev-vdW-DF2, all of them were too strong. RPBE's error is mostly that of NH₃ and two alkanes, which it binds too weakly or not at all. In rev-vdW-DF2, 7 differences between them of over 0.2 eV (0.61 on average) were 25% off, and 100% had the right sign. So rev-vdW-DF2 missed our pass mark (0.2 eV and 25%, with differences under 50% off and 85% right in sign). Trends between faces are barely tested. No measured case had a halogen, a precursor or a large ligand, or was on Mo or a compound.", "That check is of clean faces. Among spectators only two values were checked, water's binding among O on Ru and CO's barrier to burning among O on Rh (with 0.44 of a layer, against the measured 0.5), and the mean absolute error was 0.18 eV (20% of the mean size) in rev-vdW-DF2, 0.33 (37%) in r²SCAN+rVV10, 0.18 (21%) in optB88-vdW and 0.27 (30%) in RPBE. These are too few for a pass.", "A lower arrangement may exist. A fragment that is no step's reactant has seldom had such a start.", "Of 161 random states and tops on covered faces, a search twice as long from another seed found one lower by over 0.1 eV for 29 (18%), by 1.12 eV at most, and only a higher one for 25. It found one for 1 of the 2 that had none.", "In 14 random cases with no spin in the narrower cells, VASP's r²SCAN+rVV10 gave the saddles' heights over their two ends within 0.008 eV of this program's on average (1.0% of their mean size), and 0.04 eV at worst."], "search": "The learned potential PET-MAD relaxed 32 starts. Another learned potential relaxed the lowest again, with more starts. DFT relaxed 4 of the proposed structures.", "reaction": "Cu(solid) → Cu*", "its_energy_eV": {"covered": {"rev-vdW-DF2": -0.41, "r²SCAN+rVV10": -0.57, "optB88-vdW": -0.36, "RPBE": -0.51, "range": "0.21 eV, 45% of their mean size (0.21 eV without RPBE)", "signs": "agree"}, "clean": {"rev-vdW-DF2": 0.4, "r²SCAN+rVV10": 0.4, "optB88-vdW": 0.36, "RPBE": 0.32}}, "rise_from_the_clean_face_eV": {"rev-vdW-DF2": -0.81, "r²SCAN+rVV10": -0.96, "optB88-vdW": -0.72, "RPBE": -0.84, "range": "0.24 eV, 29% of their mean size (0.24 eV without RPBE)", "signs": "agree"}, "in_rev-vdW-DF2": {"bonded": "Cu to 8 Al", "bonded_on_the_clean_face": "Cu to 4 Al and 2 Cu", "bonds_to_the_slab_Å": {"Cu1–Al(l)": [2.48, 2.49, 2.52, 2.53, 2.83], "Cu1–Al(s)": [2.57, 2.65, 2.74]}, "bader_charge_e": -1.47, "work_function_eV": {"the_layer_alone": 4.33, "with_it": 4.29}, "wavenumbers_cm-1": "87 149 167", "structure_Å": "Cu1 0.00 0.00 1.70; Al(s) -1.09 1.20 -0.29; Al(s) -0.03 -1.94 -0.09; Al(s) 1.89 0.01 -0.28; Al(l) -0.42 -2.24 2.81; Al(l) 1.32 2.09 1.51; Al(l) -1.34 2.47 2.07; Al(l) 1.99 -1.49 2.06; Al(l) -2.31 -0.87 1.39"}, "doubts": ["Some of these results are doubtful; see the notes after them."], "notes_on_the_results": {"doubts": ["Cu* on the clean face moves distant atoms of the slab by up to 0.63 Å, so its energy may include a change of the face itself."]}, "run_times": ["a search for a fragment's layers with the learned potential PET-MAD (116 atoms): 3,541 s on 16 vCPUs (AMD EPYC).", "anneals by molecular dynamics, and relaxations with a learned potential, and not DFT (104 atoms): 121 s on one shared H100.", "relaxations with a learned potential, and not DFT, 2 runs (104 to 105 atoms): 1 to 7 s each on one shared H100.", "rev-vdW-DF2 relaxation of a slab in our DFT code, 5 runs (104 atoms): 73 to 200 s each on 16 vCPUs (AMD EPYC, Intel Xeon).", "rev-vdW-DF2 single point on a slab in our DFT code, with a search for lower electronic states, 4 runs (104 to 105 atoms): 30 to 550 s each on 16 vCPUs (AMD EPYC, Intel Xeon).", "a search for a fragment's poses with the learned potential PET-MAD (105 atoms): 211 s on 16 vCPUs (Intel Xeon).", "rev-vdW-DF2 relaxation of a slab in our DFT code, 4 runs (105 atoms): 110 to 170 s each on 32 vCPUs (AMD EPYC, Intel Xeon).", "r²SCAN+rVV10 single point on a slab in our DFT code, with a search for lower electronic states, 2 runs (104 to 105 atoms): 110 to 316 s each on 16 vCPUs (AMD EPYC, Intel Xeon).", "optB88-vdW single point on a slab in our DFT code, with a search for lower electronic states, 2 runs (104 to 105 atoms): 31 to 128 s each on 16 vCPUs (AMD EPYC, Intel Xeon).", "RPBE single point on a slab in our DFT code, with a search for lower electronic states, 2 runs (104 to 105 atoms): 23 to 92 s each on 16 vCPUs (AMD EPYC, Intel Xeon).", "rev-vdW-DF2 force constants of an adsorbate by finite differences in our DFT code (105 atoms): 185 s on 16 vCPUs (Intel Xeon)."]}